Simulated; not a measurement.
{"formula": "YInSe2", "space_group": "R-3m", "property": "effective masses", "method": {"name": "r²SCAN+rVV10 without spin–orbit coupling or phonons, as the bare bands' conductivity masses, averaged over each edge's carriers at 300 K", "program": "The DFT code and BoltzTraP2 26.3.1", "known_error": "In our tests against HSE06 with spin–orbit coupling, r²SCAN's mean masses were 8% off for the electrons of 12 semiconductors and 13% off for the holes of nine, which were mostly too light."}, "notes": ["A carrier's mass is the harmonic mean over directions.", "The distance to the next band is the least at one k-point, among the states within 0.1 eV of the edge.", "Spin–orbit coupling on its heavy atoms can change the masses markedly.", "Coordinates of k are in the reciprocal axes of the conventional cell."], "caution": "The crystal's structure or ground state is in some doubt; see the notes after the results.", "values": {"electron_mass_mₑ": 0.73, "electron_masses_by_direction_mₑ": {"in the ab plane": 0.5, "along c": 6.4}, "electron_density_of_states_mass_mₑ": 3.1, "effective_density_of_conduction_states_at_300_K_per_cm3": 1.4e+20, "conduction_bottom_at": "zone-boundary point k = (0, 0.5, 1)", "distance_to_the_next_conduction_band_eV": 0.04, "hole_mass_mₑ": 0.23, "hole_masses_by_direction_mₑ": {"in the ab plane": 0.38, "along c": 0.13}, "hole_density_of_states_mass_mₑ": 0.26, "effective_density_of_valence_states_at_300_K_per_cm3": 3.3e+18, "valence_top_at": "zone-boundary point k = (0, 0, 1.5)", "distance_to_the_next_valence_band_eV": 1.61}, "structure": {"cell": {"a": 4.107, "c": 23.024}, "sites": [["Y", "3a", 0, 0, 0], ["In", "3b", 0, 0, 0.5], ["Se", "6c", 0, 0, 0.2633]], "relaxed_in": "r²SCAN+rVV10", "starting_structure": "a calculated one, made by putting other elements into a structure from the Materials Project or the Crystallography Open Database and relaxing it with the learned potential PET-OMat"}, "ground_state": {"method": "r²SCAN+rVV10", "program": "dft", "energy_above_hull_meV_per_atom": 33, "magnetic_order": "none"}, "notes_on_the_results": {"notes": ["The remaining notes are on the crystal's structure and ground state.", "At its size, the gap in r²SCAN+rVV10 is typically 20 to 40% too narrow, by our tests, and can be under half the real one."]}, "run_times": {"this_property": ["r²SCAN+rVV10 single point with band energies, 7 runs (4 atoms, 242 k-points): from 5 s (bands at 1 k-point) to 14 s (bands at 320 k-points) on 4 vCPUs (AMD EPYC), summing to 72 s.", "BoltzTraP2, band interpolation and Boltzmann transport (4 atoms, 3 bands, 667 irreducible k-points): 33 s on 4 vCPUs (Intel Xeon).", "Together these used 7.0 vCPU-minutes."]}}